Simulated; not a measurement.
{"formula": "ScHfAl2", "space_group": "Cmmm", "property": "magnetic ordering temperature, exchange couplings and magnons", "method": {"name": "r²SCAN linear response, with a classical Monte Carlo", "program": "The DFT code and UppASD 6.0.2"}, "notes": ["The spins are turned slightly, with all the electrons free to relax, and the energy is mapped on E = −Σ J e·e over pairs of unit vectors, so a positive J favours parallel spins.", "The Curie–Weiss temperature is much rougher than an ordering temperature, and can have the wrong sign where couplings compete.", "A coupling's neighbours are the number of such pairs that an atom of its first site has, on average.", "The values leave out spin–orbit coupling."], "caution": "Some of these results are doubtful; see the notes after them.", "structure": {"cell": {"a": 6.089, "b": 8.321, "c": 2.986}, "sites": [["Sc", "2a", 0, 0, 0], ["Hf", "2b", 0.5, 0, 0], ["Al", "4f", 0.25, 0.25, 0.5]], "relaxed_in": "r²SCAN", "starting_structure": "a calculated one from the Alexandria database"}, "values": {"neel_temperature_K": 137, "mean_field_temperature_K": 195, "curie_weiss_temperature_K": 107, "model_keeps_the_order": true, "magnon_bandwidth_meV": 320, "fastest_magnon_speed_km_per_s": 36, "mean_spins_with_what_they_induce_μB": {"Sc": 0.54}, "chief_couplings": [{"pair": "Sc–Sc", "distance_Å": 2.99, "neighbours": 2, "spins": "parallel", "J_meV": 13.1}, {"pair": "Sc–Sc", "distance_Å": 5.16, "neighbours": 4, "spins": "opposed", "J_meV": -0.29}, {"pair": "Sc–Sc", "distance_Å": 5.96, "neighbours": 2, "spins": "parallel", "J_meV": 2.4}, {"pair": "Sc–Sc", "distance_Å": 5.96, "neighbours": 8, "spins": "opposed", "J_meV": -1.1}, {"pair": "Sc–Sc", "distance_Å": 6.09, "neighbours": 2, "spins": "parallel", "J_meV": 6.1}, {"pair": "Sc–Sc", "distance_Å": 6.78, "neighbours": 4, "spins": "parallel", "J_meV": -0.7}, {"pair": "Sc–Sc", "distance_Å": 7.89, "neighbours": 8, "spins": "opposed", "J_meV": -0.4}]}, "ground_state": {"method": "r²SCAN", "program": "dft", "energy_above_hull_meV_per_atom": 65, "magnetic_order": "antiferromagnetic"}, "notes_on_the_results": {"notes": ["In this calculation it is a metal. The moment on Hf (0.11 μB) counts as induced, and not as a spin. Induced moments are by Hirshfeld's partitioning.", "All of one atom's couplings add up to: Sc +50.4 meV. In such a sum each counts as positive where it favours this order. The model fades them out between 12 and 24 Å, and each sum is of the faded ones, though the chief couplings are given whole. In the model, parallel spins lie 11 meV per spin above this order, with the structure held.", "In the model this order is stable against every small turn, so no spiral, canting or other order lies lower.", "Moments this small change their size as they turn, which the model leaves out, so the temperatures may be wrong by a factor of two or more.", "The magnons are from linear spin-wave theory without anisotropy. The higher magnons would be broadened by the electrons' spin flips. The model holds these small moments at a fixed size, so its magnons may be far off.", "The response is on a k-mesh of 576 points, with a smearing of 0.1 eV.", "A metal's distant couplings converge slowly. In our test on 142 metals of up to 16 atoms, by the force theorem, a k-mesh 1.5 times as fine, with the couplings faded out by 36 Å, changed the mean-field temperature by a median 1%. It changed those stiffnesses and magnon speeds that we would give as values by a median 3%, and one in ten by over 14%, and it reversed the order's stability against small turns in 9 of the metals.", "The remaining notes are on the crystal's structure and ground state.", "DFT often gives a metal weak moments that the real one lacks, so this one's may not be real."]}, "run_times": {"this_property": ["r²SCAN single point (8 atoms, 120 k-points, spin-polarised, light settings): 8 s on 4 vCPUs (AMD EPYC).", "r²SCAN single point with exchange couplings (8 atoms, 576 k-points, spin-polarised): 5.8 min on 8 vCPUs (Intel Xeon).", "UppASD, classical Heisenberg Monte Carlo temperature scan with the model's ground state and spin waves (2 spins and 762 couplings per cell, supercells of some thousands of spins): 5.2 min on 2 vCPUs (AMD EPYC).", "Together these used 58 vCPU-minutes."]}}